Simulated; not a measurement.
{"formula": "Zr3ZnN", "space_group": "Cmcm", "property": "pair of antisites", "of": {"defect": "Zn and Zr on each other's sites", "charge": 0}, "method": {"name": "r²SCAN supercell, relaxed in a fixed cell", "program": "dft", "known_error": "It wasn't checked against measurement; in our tests larger cells changed it by up to 0.52 eV, and may change it by more where the two atoms aren't neighbours or leave their sites."}, "notes": ["Two nearby atoms of unlike elements, from among Zn and Zr, were exchanged in a supercell of 60 atoms that repeats every 10.1 Å, and all atoms were relaxed in the fixed cell.", "An element's sites are numbered in the order in which the structure lists them."], "values": {"energy_to_exchange_two_nearby_atoms_eV": 3.36}, "structure": {"cell": {"a": 3.352, "b": 11.491, "c": 8.885}, "sites": [["Zr", "4c", 0, 0.0499, 0.25], ["Zr", "8f", 0, 0.374, 0.0489], ["Zn", "4c", 0, 0.7442, 0.25], ["N", "4a", 0, 0, 0]], "relaxed_in": "r²SCAN", "starting_structure": "a calculated one from the Materials Project"}, "ground_state": {"method": "r²SCAN", "program": "dft", "energy_above_hull_meV_per_atom": 0, "magnetic_order": "none"}, "notes_on_the_results": {"notes": ["The cheapest pair is Zn–Zr1 (2.79 Å), whose exchange takes 3.36 eV.", "The mean distance to the atoms that were nearest to each site goes from 2.88 to 2.94 Å with Zr on Zn's site (1 Zn and 7 Zr, which end at 2.84 to 3.08 Å) and from 2.29 to 2.43 Å with Zn on Zr1's site (2 N).", "A learned potential (PET-OMat) gave DFT its first guesses, and found no other low minimum by pushing the atoms around this pair, leaving aside any in which it goes back. Also relaxed: Zn–Zr2 (2.87 Å), 0.13 eV higher; Zn–Zr2 (2.98 Å), 0.45 eV higher. Part of that comparison is only on the relaxation's coarser k-points."]}, "run_times": {"this_property": ["The learned potential PET-OMat, relaxations of a supercell with an antisite pair (60 atoms, 3 defect positions): 30 s on 16 vCPUs (AMD EPYC).", "r²SCAN relaxation in a fixed cell (60 atoms, 16 k-points, 5 steps): 5 s on one H100 GPU.", "r²SCAN relaxation in a fixed cell, 2 runs (60 atoms, 16 k-points): 60 s (5 steps) and 61 s (6 steps) on 16 vCPUs (AMD EPYC).", "r²SCAN relaxation in a fixed cell (60 atoms, 16 k-points, 5 steps): 2.3 min on 4 vCPUs (Intel Xeon 6975P-C).", "r²SCAN single point, 5 runs: from 4 s (10 atoms, 96 k-points) to 9.4 min (60 atoms, 16 k-points, spin-polarised) on 4 vCPUs, summing to 25 min.", "r²SCAN single point, 3 runs (60 atoms): from 6 s (16 k-points, spin-polarised) to 10 s (144 k-points) on one H100 GPU, summing to 23 s.", "r²SCAN single point, 2 runs (60 atoms): 1.8 min (16 k-points, spin-polarised) and 2.0 min (144 k-points) on 16 vCPUs (AMD EPYC).", "Together these used 3.5 vCPU-hours and 28 s of an H100.", "Its runs, timed or not, include those on the perfect crystal."]}}